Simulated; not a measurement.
{"formula": "LaZnGa2Al", "space_group": "I-4m2", "property": "orbital make-up of the electronic states", "method": {"name": "r²SCAN, with Löwdin's projections of the states", "program": "our DFT code", "known_error": "In our tests on 61 crystals, our DFT code and VASP agreed within 0.05 eV on a centre and 1 point on a share nine times in ten, but another choice of orbitals often changes a share by 10 to 60% of itself, and typically moves a centre by 0.1 eV, or by 0.3 for an early metal's d and 0.7 for a metal's p."}, "notes": ["Our DFT code projects the states on free atoms' orbitals, made orthogonal by Löwdin's method, and our own script averages over energy, so counts and shares are approximate.", "A shell's centre is the mean energy of the middle 80% of its filled states, over all its element's atoms, and its marks are the means around their 10% and 90% points. Its count includes its share of the bonds, so a formally empty shell has one too.", "In our tests against measurement (in arXiv:1505.05245 and arXiv:2007.11150), r²SCAN put the d states of Zn and Cd 1.6 to 3.2 eV too high.", "Energies are from the Fermi level, and states are counted down to −12 eV, or −17 for La 5d, Zn 3d, Ga 4s, Ga 4p and Al 3p. A shell may have gaps between its marks, so its centre is a mean and needn't be a level. Weight in a distant band can pull a mark far out, and the centre too.", "Densities of states are of both spins, and are converged to about 5%, except beside narrow peaks and in dips. Those at the Fermi level are averaged over about 0.1 eV, so beside a steep edge they take in its tail.", "The rest of the states lies in shells that aren't named, such as most elements' outer s, or in no orbital, as between the atoms. Most metals' empty p shells aren't projected on, so their neighbours' counts and shares take in part of that weight.", "The d shell of La is wide enough to take in part of the neighbours' states, so its weight in the filled states and at the Fermi level can be too high.", "The f shell of La is empty in the free atom, so its count is mixed in from other states, and its weight in the filled states and at the Fermi level depends much on the projection."], "values": {"filled_shells": {"La 5d": {"electrons_per_atom": 2.3, "centre_eV": -2.71, "lower_mark_eV": -7.4, "upper_mark_eV": -0.6}, "La 4f": {"electrons_per_atom": 0.2, "centre_eV": -1.72, "lower_mark_eV": -5.0, "upper_mark_eV": -0.2}, "Zn 3d": {"electrons_per_atom": 9.9, "centre_eV": -7.92, "lower_mark_eV": -8.3, "upper_mark_eV": -7.5}, "Ga 4s": {"electrons_per_atom": 1.1, "centre_eV": -7.37, "lower_mark_eV": -9.6, "upper_mark_eV": -3.2}, "Ga 4p": {"electrons_per_atom": 2.5, "centre_eV": -3.27, "lower_mark_eV": -7.2, "upper_mark_eV": -1.1}, "Al 3p": {"electrons_per_atom": 2.1, "centre_eV": -4.03, "lower_mark_eV": -8.6, "upper_mark_eV": -1.4}}, "states_at_the_fermi_level_per_eV_per_atom": 0.29, "mean_states_per_eV_per_atom_in_ranges_from_the_fermi_level": {"−1.5 to 0 eV": 0.28, "−0.3 to 0 eV": 0.22, "0 to 0.3 eV": 0.45, "0 to 1.5 eV": 0.56}, "shares_at_the_fermi_level_percent": {"La 5d": 33, "Ga 4p": 28, "La 4f": 9, "Al 3p": 9, "Ga 4s": 6, "Zn 3d": 1, "the rest": 14}, "states_at_the_fermi_level_per_eV_per_atom_of_its_element": {"La 5d": 0.48, "La 4f": 0.14, "Zn 3d": 0.013, "Ga 4s": 0.042, "Ga 4p": 0.21, "Al 3p": 0.13}}, "structure": {"cell": {"a": 4.303, "c": 10.726}, "sites": [["La", "2a", 0, 0, 0], ["Zn", "2c", 0, 0.5, 0.25], ["Ga", "4e", 0, 0, 0.3836], ["Al", "2d", 0, 0.5, 0.75]], "relaxed_in": "r²SCAN", "starting_structure": "a calculated one from the Alexandria database"}, "ground_state": {"method": "r²SCAN", "program": "our DFT code", "energy_above_hull_meV_per_atom": 0, "magnetic_order": "none"}, "notes_on_the_results": {"notes": ["Within 1.5 eV of the Fermi level the density of states, per eV and atom and averaged over about 0.1 eV, is highest (1.14) at the upper end of that range. Within 1.5 eV of the Fermi level it is lowest (0.16) at −0.55 eV."]}, "run_times": {"this_property": ["Our DFT code, r²SCAN single point with density of states (5 atoms, 9×9×9 k-mesh, 17×17×17 k-mesh for the density of states): 37 s on 4 vCPUs (AMD EPYC)."]}}